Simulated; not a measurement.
{"formula": "Ba2V3F12", "space_group": "P-1", "property": "effective masses", "method": {"name": "r²SCAN+U without spin–orbit coupling or phonons, as the bare bands' conductivity masses, averaged over each edge's carriers at 300 K", "program": "The DFT code and BoltzTraP2 26.3.1"}, "notes": ["A carrier's mass is the harmonic mean over directions.", "The distance to the next band is the least at one k-point, among the states within 0.1 eV of the edge.", "A density-of-states mass is that of one band with both spins which would hold as many carriers.", "The moments are held in their order, which a real crystal may have lost at 300 K. Another order, even of nearly the same energy, can halve or double a heavy mass.", "Values are capped at 50 mₑ. A heavier mass is only rough, and the interpolation's noise can make it far too light.", "These masses can depend strongly on the U, and with the same U two codes differed by a quarter in one of our tests. Real carriers in such a crystal may hop as small polarons, which are left out.", "Coordinates of k are in the reciprocal axes of the conventional cell.", "The remaining notes are on the crystal's structure and ground state.", "In our tests on five chlorides and bromides, the gap in r²SCAN with a U was up to 1.5 eV too narrow. We have tested no fluoride, whose gap may be several eV too narrow.", "r²SCAN+U can choose the wrong magnetic order, or give one to a crystal that really has none."], "caution": "Some of these results are doubtful; see the notes after them.", "structure": {"cell": {"a": 5.351, "b": 6.964, "c": 7.545, "alpha": 63.71, "beta": 69.87, "gamma": 73.81}, "sites": [["Ba", "2i", 0.2088, 0.2938, 0.2597], ["V", "1a", 0, 0, 0], ["V", "2i", 0.441, 0.7218, 0.3348], ["F", "2i", 0.0252, 0.7162, 0.012], ["F", "2i", 0.0943, 0.8849, 0.2576], ["F", "2i", 0.2502, 0.4643, 0.5417], ["F", "2i", 0.3051, 0.8495, 0.5419], ["F", "2i", 0.3869, 0.0118, 0.8483], ["F", "2i", 0.4774, 0.4125, 0.862]], "relaxed_in": "r²SCAN+U (U = 1 eV on V)", "starting_structure": "a guess, made by putting other elements into another crystal's structure, and relaxing or resizing it with learned potentials"}, "values": {"electron_mass_mₑ": 34, "electron_masses_by_direction_mₑ": {"at 2° from [1−11]": 12, "at 19° from b": "over 50", "at 27° from [11−1]": "over 50"}, "electron_density_of_states_mass_mₑ": 15, "effective_density_of_conduction_states_at_300_K_per_cm3": 1.5e+21, "conduction_bottom_at": "near k = (0.32, 0.02, −0.31)", "distance_to_the_next_conduction_band_of_its_spin_eV": 0.11, "distance_to_the_conduction_bottom_of_the_other_spin_eV": 1.54, "hole_mass_mₑ": 44, "hole_masses_by_direction_mₑ": {"at 12° from [1−11]": 22, "at 15° from [111]": 50, "at 18° from [10−1]": "over 50"}, "hole_density_of_states_mass_mₑ": 15, "effective_density_of_valence_states_at_300_K_per_cm3": 1.5e+21, "valence_top_at": "zone-boundary point k = (0.5, 0, 0.5)", "distance_to_the_next_valence_band_of_its_spin_eV": 0.69, "distance_to_the_valence_top_of_the_other_spin_eV": "over 3"}, "ground_state": {"method": "r²SCAN+U", "program": "dft", "energy_above_hull_meV_per_atom": 10, "magnetic_order": "ferromagnetic", "kind_of_order_is_decided_in_this_method": false}, "notes_on_the_results": {"notes": ["Electrons, whose edge lies at a point near k = (0.32, 0.02, −0.31): 12.3 mₑ at 2° from [1−11], 180 at 19° from b and 510 at 27° from [11−1], with a harmonic mean of 33.7. Their density-of-states mass, that of one band with both spins which would hold as many carriers as all their valleys do, is 15.1 mₑ. At the edge's own wavevector, the next band of its spin lies 0.20 eV higher. Among the states within 0.1 eV of the edge, that vertical distance falls to about 0.11 eV. The other spin's edge lies about 1.54 eV higher.", "The valence band comes within 0.02 eV of its top at a point near k = (0.32, 0.02, −0.31) too.", "Holes, whose edge lies at the zone-boundary point k = (0.5, 0, 0.5): 21.7 mₑ at 12° from [1−11], 49.9 at 15° from [111] and 390 at 18° from [10−1], with a harmonic mean of 43.7. Their band comes within 0.02 eV of that edge at a point near k = (0.32, 0.02, −0.31), where the gap counts as direct. Their density-of-states mass, that of one band with both spins which would hold as many carriers as all their valleys do, is 15.3 mₑ. At the edge's own wavevector, the next band of its spin lies 0.76 eV lower. Among the states within 0.1 eV of the edge, that vertical distance falls to about 0.69 eV. The other spin's edge lies about 4.61 eV lower.", "HSE06 puts the conduction bottom at zone-boundary point k = (0.5, 0, 0.5), so the electrons' masses may differ from these.", "The gap of these bands, 0.14 eV, is well under HSE06's, 0.56, but HSE06 can overstate the gaps of such compounds, so either may be the nearer.", "The real crystal may be a metal, without these band edges.", "The remaining notes are on the crystal's structure and ground state.", "The magnetic order is undecided, since the lowest states are too close to rank with confidence."], "on_the_method": {"known_error": "We have no test on magnets or on bands as narrow as its electrons' and holes', whose masses depend strongly on the functional and the U, and whose real carriers often hop as small polarons."}}, "run_times": {"this_property": ["r²SCAN+U single point with band energies, 5 runs (17 atoms, 210 k-points, spin-polarised): from 35 s (bands at 64 k-points) to 91 s (bands at 320 k-points) on 16 vCPUs (AMD EPYC), summing to 4.4 min.", "BoltzTraP2, band interpolation and Boltzmann transport (17 atoms, 3 bands, 162 irreducible k-points): 4 s on 4 vCPUs (AMD EPYC).", "Together these used 71 vCPU-minutes."]}}